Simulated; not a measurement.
{"formula": "Mg3Rh2Au", "space_group": "P4/mmm", "property": "electric field gradients and quadrupole couplings", "method": {"name": "r²SCAN", "program": "dft", "known_error": "These runs use's own PAW data, which differ from the ground state's."}, "notes": ["The gradients are for atoms at rest. Vzz is the tensor's principal value of largest size. A coupling is the size of eQVzz/h, for the isotope's tabulated quadrupole moment Q (Stone, IAEA, INDC(NDS)-0833, 2021). A site's number counts its element's sites in the structure's order.", "Spin–orbit coupling is left out, which can move the gradients at and beside Au. In our tests it moved some heavy elements' by next to nothing, and Bi's in Bi₂Se₃ by over half."], "caution": "Some of these results are doubtful; see the notes after them.", "values": {"sites": {"Mg1": {"Vzz_1e21_V_per_m2": 0.01}, "Mg2": {"Vzz_1e21_V_per_m2": 0.63, "asymmetry": 0.0, "isotope": "25Mg", "quadrupole_coupling_size_MHz": 3.04, "highest_NQR_line_MHz": 0.913}, "Rh": {"Vzz_1e21_V_per_m2": null}, "Au": {"Vzz_1e21_V_per_m2": -22.4, "asymmetry": 0.0, "Vzz_axis": "along c (towards a neighbouring Rh)", "isotope": "197Au", "quadrupole_coupling_size_MHz": 296, "highest_NQR_line_MHz": 148}}}, "structure": {"cell": {"a": 3.186, "c": 9.181}, "sites": [["Mg", "1a", 0, 0, 0], ["Mg", "2g", 0, 0, 0.318], ["Rh", "2h", 0.5, 0.5, 0.1646], ["Au", "1d", 0.5, 0.5, 0.5]], "relaxed_in": "r²SCAN", "starting_structure": "a calculated one from the Open Quantum Materials Database"}, "ground_state": {"method": "r²SCAN", "program": "dft", "energy_above_hull_meV_per_atom": 20, "magnetic_order": "none"}, "notes_on_the_results": {"notes": ["In 10²¹ V/m², Vzz comes out as +0.38 (asymmetry 0.00) at Rh. That isn't given as a value, since it changes much with the k-points.", "By Löwdin's projections in the DFT code, Au's d orbitals hold 9.82 electrons, and dxy + dx²−y² − (dxz + dyz)/2 − dz² is +0.02, with z along the axis of Vzz. These counts move charge from anions to cations, so they compare only between sites with like neighbours, and to about 0.03 electron. A positive imbalance makes Vzz more positive, but uneven p orbitals, which aren't counted, often outweigh it.", "The gradient at Au is less sure than the known error says. Those of linear gold(I) were 11 to 38% too small, and those of square-planar gold(III) up to 1.9 mm/s off, most of all where the measured one is near zero.", "At Mg1 and Mg2, a coarser mesh of k-points may change the gradient by up to a quarter, or by 0.04 × 10²¹ V/m² where it is small.", "At Mg1 the asymmetry comes out as 0.00, and 25Mg's coupling and highest NQR line as 0.029 and 0.009 MHz. Only Vzz is given as a value, and it shows only that the gradient is near zero, since in a metal so small a one may be mostly the k-mesh's noise.", "The remaining notes are on the crystal's structure and ground state.", "The crystal lies 20 meV per atom above another structure of this formula, one from Alexandria in space group Cmmm."]}, "run_times": {"this_property": ["r²SCAN single point with electric field gradients (6 atoms, 4,056 k-points): 73 s on 4 vCPUs (Intel Xeon).", "r²SCAN single point with electric field gradients on a coarser k-mesh as a check (6 atoms, 1,960 k-points): 57 s on 4 vCPUs (Intel Xeon).", "r²SCAN single point (6 atoms, 968 k-points): 12 s on 4 vCPUs (AMD EPYC).", "Together these used 9.5 vCPU-minutes."]}}